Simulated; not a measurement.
{"formula": "K2Ti(IO3)6", "space_group": "R-3", "property": "band gap", "method": {"name": "HSE06, without phonons or spin–orbit coupling, but for the values that name the coupling", "program": "dft"}, "notes": ["HSE06's band edges were sought on its k-mesh, at points where the ground state's bands lie at or near their edges, and where its own levels pointed to a narrower gap. So a place that symmetry doesn't fix is usually taken from those bands, and is only rough.", "The change that spin–orbit coupling makes to the gap is from HSE06 made self-consistent with it.", "Coordinates of k are in the reciprocal axes of the conventional cell."], "structure": {"cell": {"a": 11.293, "c": 11.373}, "sites": [["K", "6c", 0, 0, 0.3243], ["Ti", "3a", 0, 0, 0], ["I", "18f", 0.0152, 0.4014, 0.7768], ["O", "18f", 0.0513, 0.5737, 0.3601], ["O", "18f", 0.0688, 0.5448, 0.1186], ["O", "18f", 0.0637, 0.1578, 0.1044]], "relaxed_in": "r²SCAN", "starting_structure": "a measured one from the Crystallography Open Database"}, "values": {"band_gap_eV": 4.01, "gap_type": "indirect", "valence_top_at": "Γ", "conduction_bottom_at": "zone-boundary point k = (0.5, 0.5, 0)", "least_direct_gap_eV": 4.15, "least_direct_gap_at": "near k = (0.33, 0.42, 0.17)", "band_gap_with_spin_orbit_eV": 3.98, "least_direct_gap_with_spin_orbit_eV": 4.12}, "ground_state": {"method": "r²SCAN", "program": "dft", "energy_above_hull_meV_per_atom": 0, "band_gap_eV": 3.03, "band_gap_with_spin_orbit_eV": 3.01, "magnetic_order": "none"}, "notes_on_the_results": {"on_the_method": {"known_error": "In our tests on 35 oxides of early transition metals to which it gave over 4 eV, HSE06's gap was always wider than the measured one, mostly an edge of absorption, by 1.0 eV on average."}}, "run_times": {"this_property": ["HSE06 single point with band energies, 2 runs (27 atoms, 3×3×3 k-mesh): 54 s (bands at 2 k-points) and 62 s (bands at 4 k-points) on 16 vCPUs (AMD EPYC).", "HSE06+SOC single point with band energies (27 atoms, 3×3×3 k-mesh, bands at 2 k-points): 4.1 min on 32 vCPUs (AMD EPYC).", "Together these used 2.7 vCPU-hours."]}}